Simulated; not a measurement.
{"material": "Im-3m Fe(110) on Im-3m Na(110)", "family": "joints between two conductors", "design": {"substrate": "Na", "film": "Fe", "fit": 1}, "method": "One abrupt interface between two stoichiometric slabs in vacuum, at 0 K, with the film strained to the substrate. Indices are on the axes of each space group's standard setting. Each crystal was relaxed beforehand in r²SCAN+rVV10 in VASP. The learned potential PET-MAD ranked its faces and endings, and with D3 chose the arrangement, and but for magnetic metals and some other magnets set the film's thinning and inner displacements and each slab's far face, which DFT holds as they are. r²SCAN+rVV10 in our DFT code (PAW, 480 eV, dipole correction) relaxed up to 6 Å on each side of the interface, and the same atoms of each slab alone, for up to three pairs of endings. The values are those of the pair with the highest work of separation less the cost of its two cuts, which is the potential's less what the bare slabs gain in DFT.", "check_against_measurements": {"summary": "The works were compared with published values for 30 pairs. The 6 pairs of solid elements, whose values rest on estimated surface energies, were 0.27 J/m² off (root mean square), but the 24 of a metal on a carbide, nitride or boride, mostly measured as liquid drops and then raised by 28% (the median by which the solid metals' calculated surface energies exceed their liquids' measured surface tensions), were 1.3 J/m² too high on average, and their differences hardly beat predicting none (1.15 against 1.26 J/m²). The work functions of 41 faces, nearly all of elements, were 0.31 eV off, and 0.11 eV too low on average. Works between other compounds, and the distance, are unchecked. About a fifth of the library was added after this comparison: most of its magnets, ordered alloys and semimetals, every crystal of over 24 atoms, and those with Pr, Nd or a noble gas.", "properties": {"work of separation": {"bar": "missed, with an error in a change of 1.18 J/m², against a bar of 0.45 and 1.44 for predicting no change", "least_change_taken_as_resolved": "1.45 J/m²"}, "contact potential": {"bar": "missed, with an error in a change of 0.41 eV, against a bar of 0.30 and 0.82 for predicting no change", "least_change_taken_as_resolved": "0.45 eV"}}}, "warnings": ["Nothing tests how far the two crystals would react in time, or whether this interface could be grown. Other faces, endings or oxygen contents can give very different values."], "substrate": {"formula": "Na", "space_group": "Im-3m", "lattice_lengths_A": [4.183, 4.183, 4.183], "face": "(110)", "cells_in_the_ending": 1, "outer_planes_before_relaxing": "Na, Na at 3.0 Å", "bare_work_function_eV": 2.9}, "film": {"formula": "Fe", "space_group": "Im-3m", "lattice_lengths_A": [2.855, 2.855, 2.855], "face": "(110)", "cells_in_the_ending": 1, "outer_planes_before_relaxing": "Fe, Fe at 2.0 Å", "note": "The lattice lengths are the unstrained crystal's, and the bare levels the strained film's.", "bare_work_function_eV": 5.09}, "fit": "9 cells of Fe(110) on 4 of Na(110), with [1-11] along [1-1-1], in 49.5 Å² and 70 atoms; the film is strained by −2.3% and −2.3% in the plane and +2.5% along its normal", "values": {"work_of_separation_J_per_m2": 1.61, "shortest_distance_across_A": 2.8, "contact_potential_eV": 2.19}, "standard_errors": {}, "definitions": {"work_of_separation_J_per_m2": "The energy to part the interface into two relaxed slabs, with the film still strained.", "shortest_distance_across_A": "The shortest distance between an atom of the substrate and one of the film.", "contact_potential_eV": "The film's work function less the substrate's, on the bare faces that join."}, "search": ["the learned potential PET-MAD, with D3's dispersion, relaxed 32 placings, and has a work of separation of 1.30 J/m² for this one", "the potential has no spin, and was given Cr in place of Fe", "in the search, ferromagnetic Fe kept its bulk's structure throughout"], "other_endings": [], "bonding": "shortest distance across 2.80 Å (Fe–Na, the film's atom first); contacts within 1.17 times their covalent radii and 0.7 Å of both atoms' shortest: Fe–Na 28.3 per nm² at 2.80–3.40 Å", "structure": {"cell_A": [[7.246, 0.0, 0.0], [-2.415, 6.831, 0.0], [0.0, 0.0, 35.84]], "symbols": "Na Na Na Na Na Na Na Na Na Na Na Na Na Na Na Na Fe Fe Fe Fe Fe Fe Fe Fe Fe Fe Fe Fe Fe Fe Fe Fe Fe Fe Fe Fe Fe Fe Fe Fe Fe Fe Fe Fe Fe Fe Fe Fe Fe Fe Fe Fe Fe Fe Fe Fe Fe Fe Fe Fe Fe Fe Fe Fe Fe Fe Fe Fe Fe Fe", "substrate_atoms": 16, "positions_from_the_learned_potential_A": [[1.21, 1.71, 6.88], [4.83, 6.83, 9.83], [1.23, 1.67, 12.78], [-2.32, 6.74, 15.87], [0.0, 5.12, 6.88], [6.04, 3.41, 9.83], [0.02, 5.09, 12.78], [6.04, 3.32, 15.83], [4.83, 1.71, 6.88], [1.21, 6.83, 9.83], [4.84, 1.68, 12.75], [1.28, 6.82, 15.83], [3.62, 5.12, 6.88], [2.42, 3.41, 9.83], [3.64, 5.09, 12.78], [2.41, 3.37, 15.85], [4.02, 6.14, 28.96], [5.63, 0.44, 26.89], [4.02, 6.14, 24.82], [5.63, 0.44, 22.75], [4.02, 6.14, 20.68], [5.63, 0.44, 18.61], [-0.81, 6.14, 28.96], [0.8, 0.44, 26.89], [-0.81, 6.14, 24.82], [0.8, 0.44, 22.75], [-0.81, 6.14, 20.68], [0.8, 0.44, 18.61], [1.6, 6.14, 28.96], [3.21, 0.44, 26.89], [1.6, 6.14, 24.82], [3.21, 0.44, 22.75], [1.6, 6.14, 20.68], [3.21, 0.44, 18.61], [5.63, 3.86, 28.96], [4.82, 5.0, 26.89], [5.63, 3.86, 24.82], [4.82, 5.0, 22.75], [5.63, 3.86, 20.68], [4.82, 5.0, 18.61], [0.8, 3.86, 28.96], [-0.01, 5.0, 26.89], [0.8, 3.86, 24.82], [-0.01, 5.0, 22.75], [0.8, 3.86, 20.68], [-0.01, 5.0, 18.61], [3.21, 3.86, 28.96], [2.41, 5.0, 26.89], [3.21, 3.86, 24.82], [2.41, 5.0, 22.75], [3.21, 3.86, 20.68], [2.41, 5.0, 18.61], [4.82, 1.58, 28.96], [4.02, 2.72, 26.89], [4.82, 1.58, 24.82], [4.02, 2.72, 22.75], [4.82, 1.58, 20.68], [4.02, 2.72, 18.61], [-0.01, 1.58, 28.96], [-0.81, 2.72, 26.89], [-0.01, 1.58, 24.82], [-0.81, 2.72, 22.75], [-0.01, 1.58, 20.68], [-0.81, 2.72, 18.61], [2.41, 1.58, 28.96], [1.6, 2.72, 26.89], [2.41, 1.58, 24.82], [1.6, 2.72, 22.75], [2.41, 1.58, 20.68], [1.6, 2.72, 18.61]], "relaxed_positions_A": [[1.21, 1.71, 6.88], [4.83, 6.83, 9.83], [1.23, 1.68, 12.74], [-2.37, 6.76, 15.88], [0.0, 5.12, 6.88], [6.04, 3.41, 9.83], [0.02, 5.09, 12.74], [6.04, 3.37, 15.89], [4.83, 1.71, 6.88], [1.21, 6.83, 9.83], [4.85, 1.68, 12.73], [1.28, 6.78, 15.89], [3.62, 5.12, 6.88], [2.42, 3.41, 9.83], [3.65, 5.1, 12.74], [2.45, 3.38, 15.87], [4.02, 6.14, 28.81], [5.63, 0.45, 26.74], [4.02, 6.14, 24.67], [5.63, 0.45, 22.63], [4.02, 6.14, 20.57], [5.62, 0.45, 18.51], [-0.81, 6.14, 28.81], [0.8, 0.45, 26.74], [-0.81, 6.14, 24.67], [0.8, 0.44, 22.63], [-0.81, 6.13, 20.58], [0.8, 0.45, 18.57], [1.6, 6.14, 28.81], [3.21, 0.45, 26.74], [1.6, 6.14, 24.67], [3.22, 0.45, 22.63], [1.61, 6.14, 20.59], [3.2, 0.46, 18.59], [5.63, 3.86, 28.81], [4.82, 5.0, 26.74], [5.63, 3.86, 24.67], [4.82, 5.0, 22.62], [5.62, 3.87, 20.58], [4.82, 5.0, 18.51], [0.8, 3.86, 28.81], [-0.01, 5.0, 26.74], [0.8, 3.86, 24.67], [-0.01, 5.0, 22.63], [0.79, 3.87, 20.58], [-0.01, 5.0, 18.48], [3.21, 3.86, 28.81], [2.41, 5.0, 26.74], [3.21, 3.86, 24.67], [2.41, 5.0, 22.62], [3.21, 3.86, 20.57], [2.41, 5.01, 18.51], [4.82, 1.59, 28.81], [4.02, 2.72, 26.74], [4.82, 1.59, 24.67], [4.02, 2.73, 22.62], [4.82, 1.59, 20.58], [4.03, 2.72, 18.51], [-0.01, 1.59, 28.81], [-0.81, 2.72, 26.74], [-0.01, 1.59, 24.67], [-0.82, 2.73, 22.63], [-0.01, 1.58, 20.6], [-0.8, 2.71, 18.59], [2.41, 1.59, 28.81], [1.6, 2.72, 26.74], [2.41, 1.59, 24.67], [1.6, 2.73, 22.63], [2.41, 1.59, 20.6], [1.6, 2.72, 18.55]], "largest_force_eV_per_A": 0.055}, "run_times": ["structure search with the learned potential PET-MAD and D3 (70 atoms): 83 s on 16 vCPUs (AMD EPYC).", "r²SCAN+rVV10 relaxation of a slab in our DFT code, 3 runs (16 to 70 atoms): 28 to 725 s each on 16 vCPUs (AMD EPYC, Intel Xeon).", "r²SCAN+rVV10 single point of a slab in our DFT code (70 atoms): 383 s on 60 vCPUs (AMD EPYC).", "r²SCAN+rVV10 single point of a slab in our DFT code, 2 runs (16 to 54 atoms): 18 to 370 s each on 16 vCPUs (AMD EPYC).", "r²SCAN+rVV10 single point of a slab in our DFT code, with no result as it stopped with an error, 2 runs: 337 to 590 s each on 16 vCPUs (AMD EPYC)."]}